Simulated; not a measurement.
{"formula": "LaYAg2Sn2", "space_group": "P3m1", "property": "optical response and colour of a metal", "method": {"name": "r²SCAN", "program": "dft", "known_error": "In our tests on 21 metals, its reflectance near 633 nm missed the measured one by 4 percentage points in the median, but by 19 to 28 in copper, TiN and AuAl₂, and in an earlier test by 38 in VN."}, "notes": ["The spectrum is that of independent particles, without local fields or spin–orbit coupling. The free electrons' damping isn't calculated, but taken as 0.1 eV. The transitions between bands are smeared by 0.1 eV, and their lifetimes, which would smooth peaks and dips, are left out.", "A reflectance is a flat surface's at normal incidence, and the colour is that of its mirror reflection in daylight. They and ε are means over polarisations. The film is free-standing and has that mean ε, and the sunlight is AM1.5G. The sphere is far smaller than the wavelength, and a value for a range is a mean over photon energy.", "r²SCAN puts the filled d bands of Ag too high, so any transitions from them begin too low, in a true metal by some tenths of an eV. r²SCAN misplaces the f levels of La, so the transitions from or to them are unreliable.", "The lowest plasmon is taken as the first energy at which ε₁ rises through zero with an ε₂ under 2, or under 5 if that zero is sharp. The strongest peak of energy loss can lie far higher. Over 8 eV ε₁ often grazes zero, so the plasmon can be many eV wide, and another zero could have counted. Its energy hasn't been tested against measurement."], "structure": {"cell": {"a": 4.753, "c": 7.761}, "sites": [["La", "1a", 0, 0, 0], ["Y", "1a", 0, 0, 0.4971], ["Ag", "1b", "1/3", "2/3", 0.3199], ["Ag", "1c", "2/3", "1/3", 0.7715], ["Sn", "1b", "1/3", "2/3", 0.7092], ["Sn", "1c", "2/3", "1/3", 0.229]], "relaxed_in": "r²SCAN", "starting_structure": "a calculated one from the Open Quantum Materials Database"}, "values": {"unscreened_plasma_energy_of_free_electrons_eV": 1.51, "least_unscreened_plasma_energy_over_polarisations_eV": 1.0, "polarisation_of_plasmon_and_onset": "across c", "lowest_plasmon_eV": 12.36, "interband_onset_eV": null, "reflectance_percent": {"450 nm": 49, "550 nm": 53, "633 nm": 56, "650 nm": 57}, "permittivity_at_633_nm": {"ε1": 0.83, "ε2": 24}, "interband_ε2": {"0.5 eV": 4.1, "0.75 eV": 15, "1 eV": 13, "1.25 eV": 18, "1.5 eV": 31, "2 eV": 23, "3 eV": 12, "5 eV": 8.4}, "colour_CIELAB": {"L*": 78, "a*": 1, "b*": 4, "C*": 4}, "sunlight_absorbed_by_an_opaque_piece_percent": 48, "daylight_through_a_10_nm_film_percent": 23, "width_of_hyperbolic_range_eV": 0.0, "absorption_of_a_small_sphere_in_water_um2_per_um3": {"400 to 700 nm": 15, "700 to 1350 nm": 2.6}, "mean_interband_ε2_from_800_to_2500_nm": 16}, "ground_state": {"method": "r²SCAN", "program": "dft", "energy_above_hull_meV_per_atom": 1, "magnetic_order": "none"}, "notes_on_the_results": {"notes": ["The free electrons' plasma energy is 1.51 eV (1.7 across c and 1.0 along c). The plasmon is given for light polarised across c, where the crystal conducts best. That polarisation's ε₁ first rises through zero at 0.30 eV, but with an ε₂ of 16 that is too damped to count as a plasmon. The lowest zero that is sharp, or has little loss, is the plasmon at 12.36 eV. By axis, the lowest plasmons are: none under 8 eV (a zero at 0.30 eV is too damped) across c and 6.78 eV (a zero at 0.16 eV is too damped) along c.", "Up to 8 eV, the mean ε₂ of the transitions between bands has a local peak of 37 at 1.6 eV. For light polarised across c, the ε₂ of the transitions between bands is already over 1 at 0.3 eV, the lowest energy that is looked at, so no onset is given. A clear window, in which it stays under 1 just above the plasmon, is looked for only where the plasmon lies under 5 eV.", "At 633 nm, by axis, ε is 2.0 + 22i across c and −1.4 + 29i along c. Depending on the polarisation, it reflects 54% across c and 60% along c, a contrast of 7 points by the unrounded values.", "The absorption of a small sphere of it in water has no strong, clear peak between 0.5 and 5 eV, but rises to 68 μm² per μm³ by 5 eV. The sphere's plasmon needs ε₁ near −3.5 and a small ε₂.", "From 1.83 eV to 3.18 eV, ε₁ is negative for one polarisation and positive for another, and that is the widest of several such stretches. But to count as hyperbolic it has to be larger in size than ε₂ in both, and no such range is 0.05 eV wide. Within that stretch it comes nearest at 2.20 eV, where ε is 3.6 + 18i across c and −6.3 + 23i along c."]}, "run_times": {"this_property": ["r²SCAN single point with independent-particle optics (6 atoms, 450 k-points, 105 bands, k·p interpolation between the k-points): 74 s on 4 vCPUs (AMD EPYC)."]}}